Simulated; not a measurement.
{"formula": "V10Si6B", "space_group": "P-31m", "property": "electric field gradients and quadrupole couplings", "method": {"name": "r²SCAN", "program": "dft", "known_error": "In our tests on 74 crystals, 83 quadrupole couplings of various elements lay typically 10% from the measured ones, and within 25% four times in five, though small ones can be far off."}, "notes": ["The gradients are for atoms at rest. Vzz is the tensor's principal value of largest size. A coupling is the size of eQVzz/h, for the isotope's tabulated quadrupole moment Q (Stone, IAEA, INDC(NDS)-0833, 2021). A site's number counts its element's sites in the structure's order."], "caution": "Some of these results are doubtful; see the notes after them.", "values": {"sites": {"V1": {"Vzz_1e21_V_per_m2": -4.87, "asymmetry": 0.0, "isotope": "51V", "quadrupole_coupling_size_MHz": 6.12, "highest_NQR_line_MHz": 1.31}, "V2": {"Vzz_1e21_V_per_m2": -4.15, "asymmetry": 0.0, "isotope": "51V", "quadrupole_coupling_size_MHz": 5.22, "highest_NQR_line_MHz": 1.12}, "V3": {"Vzz_1e21_V_per_m2": -2.86, "asymmetry": 0.5, "isotope": "51V", "quadrupole_coupling_size_MHz": 3.6, "highest_NQR_line_MHz": 0.751}, "Si": {"Vzz_1e21_V_per_m2": 3.52, "asymmetry": 0.96}, "B": {"Vzz_1e21_V_per_m2": -0.38, "asymmetry": 0.0, "Vzz_axis": "along c", "isotope": "11B", "quadrupole_coupling_size_MHz": 0.374, "highest_NQR_line_MHz": 0.187}}}, "structure": {"cell": {"a": 7.111, "c": 4.818}, "sites": [["V", "2c", "1/3", "2/3", 0], ["V", "2d", "1/3", "2/3", 0.5], ["V", "6k", 0.2439, 0, 0.2536], ["Si", "6k", 0.3984, 0, 0.747], ["B", "1a", 0, 0, 0]], "relaxed_in": "r²SCAN", "starting_structure": "a calculated one from the Materials Project"}, "ground_state": {"method": "r²SCAN", "program": "dft", "energy_above_hull_meV_per_atom": 0, "magnetic_order": "none"}, "notes_on_the_results": {"notes": ["By Löwdin's projections, B's p orbital along the axis of Vzz holds 0.97 electrons, and the two across it 0.89 each on average. These counts move charge from anions to cations, so they compare only between sites with like neighbours, and to about 0.03 electron. In our tests an imbalance of under 0.2 electron followed the gradient poorly.", "At V1, V2, V3 and Si, a coarser mesh of k-points may change the gradient by up to a quarter, or by 0.04 × 10²¹ V/m² where it is small.", "Where the asymmetry is near 1, Vzz's sign and axis say little."]}, "run_times": {"this_property": ["r²SCAN single point with electric field gradients, 2 runs (17 atoms): 7 s (490 k-points) and 14 s (1,053 k-points) on 16 vCPUs (AMD EPYC).", "r²SCAN single point (17 atoms, 490 k-points): 13 s on 16 vCPUs (AMD EPYC).", "Together these used 9.1 vCPU-minutes."]}}